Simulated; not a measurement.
{"formula": "TiO2", "space_group": "P4_2/mnm", "property": "a dopant's or impurity's charge states, levels and formation energy", "of": {"defect": "interstitial Cr"}, "series": ["Guests between the atoms in TiO2 (P4_2/mnm)", "Cr between the atoms in different crystals"], "results": {"r²SCAN": {"method": {"name": "r²SCAN supercell at one k-point, searched from several starting structures in PBEsol, corrected for its size, and set against HSE06's band edges, with the energies of the states that are stable or nearly so from a larger supercell of 192 atoms", "program": "VASP 6.6.1 for the supercells and the alignment of the band edges, and our DFT code for the host's permittivities, gap in HSE06 and competing phases, with our own scripts for the search, the relaxations and the size correction", "known_error": "As it's run here, against 10 measured levels of interstitials (all in Si or Ge), this method was 0.08 eV off on average, or 7% of the gap (18% at worst), where guessing mid-gap is 27% off. Any that it didn't find in the gap (2) count as at its edge. That passed our mark. The tests of the method as it's run here weren't blind: the calculation, and our rules for which values count, were refined after results on those cases had been seen, though nothing was fitted to them. Formation energies were checked only for 8 interstitial 3d metals in Si, and were 0.43 eV (16%) from measured ones on average, and mostly too low.", "formation_energies": "They are VASP's, all lowered by 0.22 eV, which is our DFT code's difference from it on single points at a charge of +3, each with its own elements. That is because VASP's PAW files here are lighter. At a charge of +6 the shifted energy still lies about 0.24 eV above our DFT code's."}, "values": {"host_band_gap_in_HSE06_eV": 3.38, "stable_charges": [6, 4, 3, 2, 1], "further_charges_may_be_stable": true, "transition_levels": [{"charges": "+6/+4", "above_valence_band_eV": 0.98, "below_conduction_band_eV": 2.4}, {"charges": "+4/+3", "above_valence_band_eV": 1.28, "below_conduction_band_eV": 2.1}, {"charges": "+3/+2", "above_valence_band_eV": 2.82, "below_conduction_band_eV": 0.56}, {"charges": "+2/+1", "above_valence_band_eV": null, "below_conduction_band_eV": null}], "formation_energy_with_fermi_level_at_valence_band_top_eV": {"+6": -11.29, "+5": -10.19, "+4": -9.33, "+3": -8.05, "+2": -5.23, "+1": null}, "formation_energy_with_fermi_level_in_mid_gap_eV": -2.98, "growth_for_these_energies": {"favours_the_defect": "most", "chemical_potentials_from_elements_at_0_K_eV": {"Cr": -0.58}, "in_equilibrium_with": ["solid Cr₂O₃ from the Materials Project", "solid Ti₉O₁₇ from the Materials Project"]}, "unpaired_electrons": {"+6": 0, "+4": 2, "+3": 3, "+2": 2}}, "bader_charges": {"method": "Bader's partition of r²SCAN's density in our DFT code, on VASP's structures and spins, in units of e. They are usually much smaller than formal charges.", "by_the_cell's_charge": {"+6": {"guest": 2.25, "nearest_neighbours": [{"element": "O", "count": 4, "mean_charge": -0.93, "in_the_perfect_crystal": -1.19}]}, "+4": {"guest": 2.03, "nearest_neighbours": [{"element": "O", "count": 6, "mean_charge": -1.2, "in_the_perfect_crystal": -1.19}]}, "+3": {"guest": 1.81, "nearest_neighbours": [{"element": "O", "count": 6, "mean_charge": -1.23, "in_the_perfect_crystal": -1.19}]}, "+2": {"guest": 1.73, "nearest_neighbours": [{"element": "O", "count": 6, "mean_charge": -1.25, "in_the_perfect_crystal": -1.19}]}}}, "second_code": {"method": "Our DFT code repeated the stable states in r²SCAN as single points on VASP's structures and spins, with its own PAW files and its own energies of the elements. It then searched each for a lower electronic state, with the spin free and the atoms held. The structures, the band edges, any change in a larger supercell and any hydrogen-like estimate are taken from the first calculation, so those aren't checked.", "levels_above_valence_band": {"(+6/+4)": {"VASP_eV": 0.98, "dft_eV": 1.07, "difference_as_percent_of_the_gap": 2.6}, "(+4/+3)": {"VASP_eV": 1.28, "dft_eV": 1.35, "difference_as_percent_of_the_gap": 2.1}, "(+3/+2)": {"VASP_eV": 2.82, "dft_eV": 2.9, "difference_as_percent_of_the_gap": 2.4}}, "formation_energy_from_the_elements_in_mid_gap": {"VASP_eV": -3.34, "dft_eV": -3.56, "difference_as_percent": -6.6}, "search_by_charge": {"+6": "It found no state more than 0.05 eV lower.", "+4": "It found no state more than 0.05 eV lower.", "+3": "It found no state more than 0.05 eV lower.", "+2": "It found no state more than 0.05 eV lower."}}}, "HSE06": {"method": {"name": "HSE06 supercell at one k-point, with the atoms relaxed from where r²SCAN left them after a search in PBEsol, and also from where the other hybrid did, and corrected for its size, with r²SCAN's changes of energy in a larger supercell of 192 atoms", "program": "Our DFT code, after the semilocal runs in VASP 6.6.1, with our own scripts for the search, the relaxations and the size correction", "known_error": "As it's run here, against 9 measured levels of interstitials (all in Si or Ge), this method was 0.13 eV off on average, or 12% of the gap (28% at worst), where guessing mid-gap is 26% off. Any that it didn't find in the gap (2) count as at its edge. That missed our pass mark, since it lacked over a fifth of the levels. It gave no value for 1 more. The tests of the method as it's run here weren't blind: the calculation, and our rules for which values count, were refined after results on those cases had been seen, though nothing was fitted to them."}, "values": {"host_band_gap_eV": 3.42, "stable_charges": [6, 4, 3, 1, 0], "further_charges_may_be_stable": true, "transition_levels": [{"charges": "+6/+4", "above_valence_band_eV": 0.71, "below_conduction_band_eV": 2.71}, {"charges": "+4/+3", "above_valence_band_eV": 1.22, "below_conduction_band_eV": 2.19}, {"charges": "+3/+1", "above_valence_band_eV": 3.24, "below_conduction_band_eV": 0.17}, {"charges": "+1/0", "above_valence_band_eV": 3.28, "below_conduction_band_eV": 0.13}], "capture_of_a_carrier": {"charge_before": 4, "captures": "electron", "zero_phonon_line_eV": 2.19, "relaxation_energy_eV": 0.83, "mean_phonon_energy_meV": 82, "huang_rhys_factor": 10.1, "classical_barrier_to_nonradiative_capture_eV": 0.56, "emission_peak_if_radiative_eV": 1.37, "emission_width_at_300_K_eV": 0.64}}}, "DD-RSH-CAM": {"method": {"name": "DD-RSH-CAM supercell at one k-point, with the atoms relaxed from where r²SCAN left them after a search in PBEsol, and also from where the other hybrid did, and corrected for its size, with r²SCAN's changes of energy in a larger supercell of 192 atoms", "program": "Our DFT code, after the semilocal runs in VASP 6.6.1, with our own scripts for the search, the relaxations and the size correction", "known_error": "As it's run here, against 9 measured levels of interstitials (all in Si or Ge), this method was 0.23 eV off on average, or 20% of the gap (54% at worst), and mostly too high, where guessing mid-gap is 26% off. Any that it didn't find in the gap (2) count as at its edge. That missed our pass mark, since it lacked over a fifth of the levels. It gave no value for 1 more. The tests of the method as it's run here weren't blind: the calculation, and our rules for which values count, were refined after results on those cases had been seen, though nothing was fitted to them."}, "values": {"host_band_gap_eV": 4.12, "stable_charges": [6, 4, 3, 0], "further_charges_may_be_stable": true, "transition_levels": [{"charges": "+6/+4", "above_valence_band_eV": 0.35, "below_conduction_band_eV": 3.77}, {"charges": "+4/+3", "above_valence_band_eV": 1.06, "below_conduction_band_eV": 3.06}, {"charges": "+3/0", "above_valence_band_eV": 3.51, "below_conduction_band_eV": 0.6}], "capture_of_a_carrier": {"charge_before": 4, "captures": "electron", "zero_phonon_line_eV": 3.06, "relaxation_energy_eV": 0.98, "mean_phonon_energy_meV": 89, "huang_rhys_factor": 11.0, "classical_barrier_to_nonradiative_capture_eV": 1.11, "emission_peak_if_radiative_eV": 2.08, "emission_width_at_300_K_eV": 0.72}}}}, "formation_energy_from_the_elements_in_mid_gap": {"about": "The guest comes from its element at 0 K, and any atom that it replaces returns to its own, so no compound limits their chemical potentials. The Fermi level is in the middle of HSE06's gap, and each method has its own lowest charge there. The elements have r²SCAN's structures and magnetic orders in each method, but for weak moments and moves worth under 0.05 eV, and any change that r²SCAN found in a larger supercell is added in each. Unless it's noted otherwise, the r²SCAN and rev-vdW-DF2 values are VASP's, shifted by our DFT code's difference from it on single points in r²SCAN. The HSE06 value comes from the same code and supercells as its levels, with no dispersion forces. The rev-vdW-DF2 value comes from single points in VASP on r²SCAN's structures and spins, at each charge within 0.5 eV of the lowest in r²SCAN. HSE06's and rev-vdW-DF2's formation energies haven't been checked against measurements. HSE06's value rests on elemental Cr, and a hybrid is poorly suited to a magnetic metal. The shift of VASP's values is 0.22 eV downwards.", "r²SCAN": {"program": "VASP, shifted towards our DFT code", "charge": 3, "energy_eV": -3.56}, "HSE06": {"program": "our DFT code", "charge": 3, "energy_eV": -4.03, "by_charge_with_fermi_level_at_valence_band_top_eV": {"+6": -11.79, "+4": -10.38, "+3": -9.16, "+1": -2.67, "0": 0.61}}, "rev-vdW-DF2": {"program": "VASP, shifted towards our DFT code", "charge": 3, "energy_eV": -2.79}, "agreement": {"on_the_sign": "they agree", "spread_eV": 1.24, "spread_as_percent_of_the_mean_size": 36}}, "explaining_quantities": {"about": "These are for the first supercell, and the charges that came out stable, except those whose energy is only an estimate. Each functional relaxes from the last one's structure, and stops once it's predicted to gain under 8 meV more (16 in r²SCAN, after its first step), so distances may be a few hundredths of an Å off its own minimum, or still the last one's. One k-point can split bonds that should be equal, by as much as 6% for a soft centre in a narrow gap, and so a splitting of that size doesn't show a real distortion. A guest's move off its site may be false too. Orbitals are Kohn–Sham ones at the supercell's one k-point, which misses the band edges, and count from that functional's own valence-band top with no correction for the cell's charge, so they aren't transition levels. The nearest atoms needn't all be bonded.", "host_band_edges_on_r²SCAN's_structure_with_the_mean_potentials_aligned": {"r²SCAN": {"valence_band_top_eV": 0.0, "conduction_band_bottom_eV": 2.19}, "HSE06": {"valence_band_top_eV": -0.63, "conduction_band_bottom_eV": 2.75}}, "r²SCAN": {"moments_and_shares": "within VASP's atomic spheres", "by_charge": {"+6": {"nearest_atoms_Å": {"O": [1.65, 1.65, 1.66, 1.82]}, "largest_move_of_a_host_atom_Å": 1.88, "the_cell's_moment_μB": 0, "highest_filled_orbital": {"eV": -0.29, "percent_on_the_guest": 0}, "lowest_empty_orbital": {"eV": 1.09, "percent_on_the_guest": 68}}, "+4": {"nearest_atoms_Å": {"O": [1.79, 1.8, 1.93, 1.95, 1.97, 1.98]}, "largest_move_of_a_host_atom_Å": 0.37, "the_cell's_moment_μB": 2, "moment_on_the_guest_μB": 1.76, "highest_filled_orbital": {"eV": 0.2, "percent_on_the_guest": 63}, "lowest_empty_orbital": {"eV": 0.92, "percent_on_the_guest": 71}}, "+3": {"nearest_atoms_Å": {"O": [1.88, 1.88, 1.99, 1.99, 1.99, 1.99]}, "largest_move_of_a_host_atom_Å": 0.35, "the_cell's_moment_μB": 3, "moment_on_the_guest_μB": 2.45, "highest_filled_orbital": {"eV": 0.55, "percent_on_the_guest": 70}, "lowest_empty_orbital": {"eV": 2.26, "percent_on_the_guest": 9}}, "+2": {"nearest_atoms_Å": {"O": [1.89, 1.89, 2.0, 2.0, 2.0, 2.0]}, "largest_move_of_a_host_atom_Å": 0.31, "the_cell's_moment_μB": 2, "moment_on_the_guest_μB": 2.24, "highest_filled_orbital": {"eV": 2.05, "percent_on_the_guest": 15}, "lowest_empty_orbital": {"eV": 2.38, "percent_on_the_guest": 2}}}}, "HSE06": {"moments_and_shares": "Hirshfeld's and Voronoi's, in our DFT code", "by_charge": {"+6": {"nearest_atoms_Å": {"O": [1.61, 1.61, 1.62, 1.72]}, "largest_move_of_a_host_atom_Å": 1.88, "the_cell's_moment_μB": 0, "highest_filled_orbital": {"eV": -0.28, "percent_on_the_guest": 0}, "lowest_empty_orbital": {"eV": 2.53, "percent_on_the_guest": 58}}, "+4": {"nearest_atoms_Å": {"O": [1.79, 1.79, 1.94, 1.94, 1.96, 1.97]}, "largest_move_of_a_host_atom_Å": 0.38, "the_cell's_moment_μB": 2, "moment_on_the_guest_μB": 1.8, "highest_filled_orbital": {"eV": -0.18, "percent_on_the_guest": 7}, "lowest_empty_orbital": {"eV": 2.45, "percent_on_the_guest": 66}}, "+3": {"nearest_atoms_Å": {"O": [1.87, 1.87, 1.99, 1.99, 1.99, 1.99]}, "largest_move_of_a_host_atom_Å": 0.38, "the_cell's_moment_μB": 3, "moment_on_the_guest_μB": 2.59, "highest_filled_orbital": {"eV": 0.2, "percent_on_the_guest": 57}, "lowest_empty_orbital": {"eV": 3.62, "percent_on_the_guest": 5}}, "+1": {"nearest_atoms_Å": {"O": [1.89, 1.89, 2.0, 2.0, 2.01, 2.01]}, "largest_move_of_a_host_atom_Å": 0.38, "the_cell's_moment_μB": 1, "moment_on_the_guest_μB": 2.44, "highest_filled_orbital": {"eV": 2.48, "percent_on_the_guest": 7}, "lowest_empty_orbital": {"eV": 3.65, "percent_on_the_guest": 0}}, "0": {"nearest_atoms_Å": {"O": [1.89, 1.89, 1.99, 2.0, 2.01, 2.01]}, "largest_move_of_a_host_atom_Å": 0.36, "the_cell's_moment_μB": 2, "moment_on_the_guest_μB": 2.43, "highest_filled_orbital": {"eV": 2.38, "percent_on_the_guest": 8}, "lowest_empty_orbital": {"eV": 3.59, "percent_on_the_guest": 0}}}}, "DD-RSH-CAM": {"moments_and_shares": "Hirshfeld's and Voronoi's, in our DFT code", "by_charge": {"+6": {"nearest_atoms_Å": {"O": [1.59, 1.59, 1.6, 1.7]}, "largest_move_of_a_host_atom_Å": 1.88, "the_cell's_moment_μB": 0, "highest_filled_orbital": {"eV": -0.3, "percent_on_the_guest": 0}, "lowest_empty_orbital": {"eV": 3.05, "percent_on_the_guest": 59}}, "+4": {"nearest_atoms_Å": {"O": [1.78, 1.78, 1.93, 1.93, 1.95, 1.95]}, "largest_move_of_a_host_atom_Å": 0.38, "the_cell's_moment_μB": 2, "moment_on_the_guest_μB": 1.85, "highest_filled_orbital": {"eV": -0.24, "percent_on_the_guest": 1}, "lowest_empty_orbital": {"eV": 3.22, "percent_on_the_guest": 66}}, "+3": {"nearest_atoms_Å": {"O": [1.86, 1.86, 1.99, 1.99, 1.99, 1.99]}, "largest_move_of_a_host_atom_Å": 0.38, "the_cell's_moment_μB": 3, "moment_on_the_guest_μB": 2.67, "highest_filled_orbital": {"eV": -0.25, "percent_on_the_guest": 2}, "lowest_empty_orbital": {"eV": 4.33, "percent_on_the_guest": 3}}, "0": {"nearest_atoms_Å": {"O": [1.87, 1.87, 1.99, 2.0, 2.0, 2.0]}, "largest_move_of_a_host_atom_Å": 0.38, "the_cell's_moment_μB": 2, "moment_on_the_guest_μB": 2.61, "highest_filled_orbital": {"eV": 2.05, "percent_on_the_guest": 2}, "lowest_empty_orbital": {"eV": 4.24, "percent_on_the_guest": 1}}}}}, "structure": {"host": {"relaxed_in": "r²SCAN", "relaxed_by": "our DFT code", "cell": {"a": 4.596, "c": 2.953}, "sites": [["Ti", "2a", 0, 0, 0], ["O", "4f", 0.3046, 0.3046, 0]], "starting_structure": "a measured one from the Crystallography Open Database"}, "defect_in_r²SCAN": {"supercell_vectors_Å": [[9.193, 0.0, -2.953], [0.0, 4.596, -8.859], [4.596, 9.193, 0.0]], "the_16_nearest_atoms_from_the_guest_by_charge_Å": {"+6": [["O", -0.77, 0.62, 1.32], ["O", -0.76, 0.62, -1.32], ["O", -0.49, -1.58, 0.0], ["O", 1.34, 1.23, -0.03], ["O", 1.64, -0.92, 1.33], ["O", 1.64, -0.92, -1.37], ["Ti", 0.52, 2.39, 1.53], ["Ti", 0.46, 2.41, -1.53], ["Ti", 3.01, -0.24, -0.04], ["O", -0.5, 3.02, 0.0], ["Ti", 0.58, -2.59, 1.57], ["Ti", 0.5, -2.61, -1.59], ["O", -0.51, -1.61, 2.91], ["O", -0.51, -1.6, -2.92], ["O", 1.32, 1.29, 2.9], ["O", -2.95, -1.06, 1.46]], "+4": [["O", -1.0, -1.49, 0.04], ["O", 1.01, 1.49, 0.04], ["O", -1.22, 0.76, -1.29], ["O", 1.23, -0.77, -1.3], ["O", 1.24, -0.77, 1.34], ["O", -1.23, 0.77, 1.34], ["Ti", -2.66, -0.02, 0.04], ["Ti", 2.67, 0.02, 0.03], ["Ti", -0.02, 2.47, -1.51], ["Ti", 0.03, -2.47, -1.53], ["Ti", 0.03, -2.47, 1.55], ["Ti", -0.02, 2.46, 1.57], ["O", -0.93, 3.18, 0.03], ["O", 0.94, -3.19, 0.02], ["O", -0.9, -1.44, -2.9], ["O", 0.9, 1.44, -2.91]], "+3": [["O", -1.05, 1.56, 0.0], ["O", 1.05, -1.56, 0.0], ["O", -1.26, -0.77, 1.33], ["O", 1.26, 0.77, -1.33], ["O", 1.26, 0.77, 1.34], ["O", -1.26, -0.77, -1.34], ["Ti", -2.65, 0.06, 0.0], ["Ti", 2.65, -0.06, 0.0], ["Ti", 0.03, -2.44, 1.5], ["Ti", -0.01, 2.43, 1.52], ["Ti", -0.03, 2.45, -1.5], ["Ti", 0.01, -2.44, -1.52], ["O", -0.93, -3.18, 0.0], ["O", 0.93, 3.18, 0.0], ["O", -0.9, 1.43, -2.94], ["O", 0.9, -1.43, 2.94]], "+2": [["O", -1.06, 1.56, 0.0], ["O", 1.06, -1.56, 0.0], ["O", 1.24, 0.78, 1.35], ["O", -1.24, -0.78, -1.36], ["O", -1.25, -0.78, 1.35], ["O", 1.25, 0.79, -1.35], ["Ti", 2.59, -0.08, -0.01], ["Ti", -2.59, 0.09, 0.0], ["Ti", 0.01, -2.41, 1.5], ["Ti", 0.0, 2.41, -1.51], ["Ti", 0.0, 2.42, 1.52], ["Ti", 0.0, -2.42, -1.53], ["O", -0.93, -3.17, -0.01], ["O", 0.93, 3.18, 0.0], ["O", 0.91, -1.43, 2.94], ["O", -0.91, 1.43, -2.94]]}}}, "notes": {"on all the methods": ["Charges from +6 to 0 were calculated, in a supercell of 78 atoms whose images lie 9.7 Å apart. There, at one mean-value k-point, away from Γ, VASP relaxed 132 defect structures with PBEsol, and then, with r²SCAN, the best at each charge that the defect held. A relaxation stops, often at its first step in the second functional, once it is predicted to gain under 4 meV more in the first or 8 meV in the second (16 after its first step), and that gain is counted. One that runs out of steps may have up to 50 meV left. The size correction (after Kumagai and Oba) uses a static permittivity of over 200. Of the structures in PBEsol, 84 began from random places, at charges of +6, +5, +4, +3, +2, +1 and 0, and one of these came to no usable end. Where PBEsol left other forms near the best there, the lowest few were relaxed in r²SCAN too. Last, three in PBEsol began from the best structure of a nearby charge. That stage, with its finds carried to nearby charges, lowered the first supercell's own state by 0.19 eV at +6 and 0.08 eV at +4. Since the first supercell's size can decide between close structures, three more of them, at a charge of +5, were relaxed in r²SCAN in a larger one too. No clearly lower state came of that.", "Only its likeliest places and some random ones were calculated, so a lower one may have been missed.", "A guest that takes a host atom's site, and leaves that atom between the others, can count as this defect too, but the search often misses such forms. The values aren't compared with those of the two as separate defects, which may cost less.", "Only the nearest neighbours are listed, so longer bonds may be left out.", "Every value leaves out spin–orbit coupling, which in r²SCAN hardly changes the host's gap.", "The host was relaxed with its symmetry kept. On a coarser k-mesh that both codes took, VASP's gap with the supercell's PAW files differs from our DFT code's in HSE06 by −0.077 eV (−2.3%), and in DD-RSH-CAM by −0.083 eV (−2.1%). The conduction-band bottom is set by our DFT code's gap, so depths below it from VASP's cells would change by as much against VASP's own.", "DD-RSH-CAM's share of exact exchange comes from the electronic permittivity in r²SCAN, and wasn't made self-consistent. Fitted to the screening in the random-phase approximation on r²SCAN's bands, its inverse range is 1.44 Å⁻¹.", "The search can still miss a lower structure. In 91 settled defects of a random sample, twelve further random starting structures at each charge that they held lowered the least energy at some Fermi level by over 0.1 eV in 11, in r²SCAN's first supercell. The median of those falls was 0.4 eV (17% of the gap), and the largest 1.9 eV. Counting unstable charges too, 27 of 424 states fell by over 0.1 eV. This record's values include no such further random structures.", "At a charge of +6 and +4, the stage with random starts replaced the search's earlier state, for a gain of under 0.5 eV. That earlier state didn't go on to any larger supercell or hybrid, where it could be the lower. ", "To scale any error here, 0.1 eV is 3% of this crystal's gap in HSE06. The tests and other runs of ours that the methods' notes cite mostly used earlier builds of the programs."], "on r²SCAN": ["Aligned by the mean electrostatic potential, HSE06's valence-band top lies 0.63 eV below r²SCAN's, and its conduction-band bottom 0.56 eV above r²SCAN's, whose gap is 2.19 eV with the supercell's settings. Unless it is said below, a deep level stays put while those edges move, so its depth changes by that edge's shift.", "With r²SCAN, VASP also relaxed the states that are stable or nearly so in a larger supercell, of 192 atoms whose images lie 13.0 Å apart, and corrected them likewise. That changed their energies by +0.68 eV at +6, +0.42 eV at +5, +0.15 eV at +4, +0.05 eV at +3, +0.03 eV at +2, +0.01 eV at +1 and +0.08 eV at 0. The results include those changes, while the structures and the relaxation that follows a capture are the first cell's. Any other charge takes the change of the nearest one that was repeated. Counting from the valence-band top, the first cell alone gave (+6/+4) at 1.25 eV; (+4/+3) at 1.37 eV; (+3/+2) at 2.85 eV; (+2/+1) not settled; (+1/0) not settled. A still larger cell might move (+6/+4) by up to as much again, either way.", "The level (+6/+4) takes more than one electron at once (negative U), and there the charge +5 lies 0.12 eV higher. The level (+2/+1) isn't given: a further electron may well be held like the one before it, but this method can't show how deeply. It isn't known whether the defect can turn negative.", "At a charge of +4, with two unpaired electrons and 93% of the atoms' spin on one Cr, it has 6 O at 1.79 to 1.98 Å. At a charge of +3, with three unpaired electrons and 90% of the atoms' spin on one Cr, it has 6 O at 1.88 to 1.99 Å. At a charge of +2, with two unpaired electrons and 73% of the atoms' spin on one Cr, it has 6 O at 1.89 to 2.00 Å. At a charge of +6, it has 4 O at 1.65 to 1.82 Å, and one Ti atom has moved 1.9 Å away from it.", "From its element at 0 K, whatever else that would form, it costs 0.58 eV less.", "At a charge of +4 the defect can capture an electron from the conduction-band bottom, which frees 2.10 eV. Of that relaxation, 0.22 eV is the correction for the cell's size, mostly for the ions' polarisation beyond it. The motion and its forces are only those within the cell. By the forces that set off that motion, the phonons' mean energy is 79 meV, and so the Huang–Rhys factor is 8.7. That makes the band 0.55 eV wide at half its height in the cold, and 0.58 eV at 300 K. The two states' parabolas cross 0.72 eV up, which is the classical barrier to capture without light. Any error in HSE06's gap passes into these energies. Stiff modes rule the phonons' mean energy, so the Huang–Rhys factor is a lower bound. This isn't the light of a transition within Cr's own d or f shells, which wasn't calculated. In our tests of an earlier version of this method in GaN, emission peaks were 0.15 to 0.9 eV too low, or 4 to 26% of its gap.", "Where Cr has a partly filled d or f shell, its levels are less sure, since r²SCAN misplaces such a shell. At a charge of 0 a state with two unpaired electrons lay lowest in PBEsol, but had some of its charge in a band. So the one that was kept, with no unpaired electrons, may be an excited state, and that charge more stable than it seems. At a charge of +6 the correction for the cell's size is 1.5 eV. It takes the charge as a point, and hasn't been tested here at so high a charge, so what rests on that state is less sure than usual.", "These further numbers aren't settled. By r²SCAN's own states, at +6, +5, +4, +3, +2, +1 and 0, the metastable (+1/0) lies 0.09 eV below the conduction-band bottom, and (+2/+1) lies 0.17 eV inside the conduction band. A carrier in a wide orbital is counted from its band edge there, and moves with it from r²SCAN to HSE06. The energy of so spread an electron depends on the cell. At its one k-point, the perfect crystal's lowest empty level lies 0.20 eV above the conduction-band bottom.", "Whether a charge more negative than +1 is stable isn't known, since that turns on an energy that this method can't give.", "These numbers aren't settled, and are only for information. With the Fermi level at the valence-band top, the formation energy came out at −1.85 eV or less at a charge of +1 and 1.52 eV or less at 0. A bound isn't a run's energy, but that of the next charge with a weakly bound carrier added.", "O₂ is taken as no richer than at 1000 K and 1 bar, and all else is at 0 K. With the Fermi level less than 2.68 eV above the valence-band top its energy is below zero, so it would form until it had pushed the Fermi level back.", "In such a compound of Ti, HSE06's gap may be too wide as well as too narrow, and the levels' depths err with it. The edges' error also passes into the formation energies of charged states, and of those with a shallow or localised carrier.", "The chemical potentials rest on energies at 0 K in r²SCAN, by our DFT code, of the elements, the host and any competing phases, each relaxed within its symmetry and searched for lower magnetic states in small cells. Those phases were picked from lists of known and predicted crystals by earlier calculations and learned potentials' estimates, so one may have been missed. Unmeasured cells that seem to be only the host with a little of the guest weren't counted."], "on HSE06": ["Our DFT code then relaxed the perfect cell and nine of the defect's structures in HSE06, on the same lattice. The perfect cell's atoms moved by up to 0.02 Å, which gained 0.06 eV, and the defect's structures were given the same moves beforehand. The valence-band top and the gap of 3.42 eV are HSE06's by our DFT code for the crystal's own cell, whose atoms were relaxed likewise, but on a k-mesh and with its symmetry kept. That widened the gap by 0.04 eV.", "At each structure's end our DFT code searched for a lower electronic state, with the net spin free. The atoms were held in that search, so it can miss a state that is lower only once they have moved. For the states that count it found none more than 0.03 eV lower.", "At a charge of +6 the defect was also relaxed from the structure and spin that it has in DD-RSH-CAM, which gave the state that counts, whose gain on relaxing is from there.", "With r²SCAN, VASP also relaxed the states that are stable or nearly so in a larger supercell, of 192 atoms whose images lie 13.0 Å apart, and corrected them likewise. That changed their energies by +0.68 eV at +6, +0.42 eV at +5, +0.15 eV at +4, +0.05 eV at +3, +0.03 eV at +2, +0.01 eV at +1 and +0.08 eV at 0. HSE06 wasn't run in that cell, and its energies at those charges are given the same changes. A still larger cell might move a level by up to as much again, either way. Any other charge takes the change of the nearest one that was repeated.", "As the Fermi level rises through the gap, the defect's charge goes from +6 to +4, then +3, then +1, then 0. (+6/+4) lies 0.71 eV above the valence-band top and 2.71 eV below the conduction-band bottom. It takes more than one electron at once (negative U), and there the charge +5 lies 0.15 eV higher. (+4/+3) lies 1.22 eV above the valence-band top and 2.19 eV below the conduction-band bottom. (+3/+1) lies 3.24 eV above the valence-band top and 0.17 eV below the conduction-band bottom. It takes more than one electron at once, but there the charge +2 lies 0.09 eV higher, so near that a negative U isn't shown. (+1/0) lies 3.28 eV above the valence-band top and 0.13 eV below the conduction-band bottom. No negative state was found to be stable in the gap.", "Counting from the valence-band top, the study from r²SCAN's energies, in HSE06's gap of 3.38 eV on r²SCAN's structure, has (+6/+4) at 0.98 eV; (+4/+3) at 1.28 eV; (+3/+2) at 2.82 eV; (+2/+1) not settled; (+1/0) not settled. Not all of that study's levels are settled.", "At a charge of +4, with two unpaired electrons and 90% of the atoms' spin on one Cr, it has 6 O at 1.79 to 1.97 Å. At a charge of +3, with three unpaired electrons and 86% of the atoms' spin on one Cr, it has 6 O at 1.87 to 1.99 Å. At a charge of +6, it has 4 O at 1.61 to 1.72 Å, and one Ti atom has moved 1.9 Å away from it. At a charge of +1, with one unpaired electron and 57% of the atoms' spin on one Cr, it has 6 O at 1.89 to 2.01 Å. At a charge of 0, with two unpaired electrons and 48% of the atoms' spin on one Cr, it has 6 O at 1.89 to 2.01 Å.", "The defect's own relaxation in HSE06 gained 0.05 eV at +6, 0.16 eV at +5, 0.09 eV at +4, 0.11 eV at +3, 0.05 eV at +2, 0.28 eV at +1 and 0.64 eV at 0.", "At a charge of +4 the defect can capture an electron from the conduction-band bottom, which frees 2.19 eV. The atoms then move, by 1.8 amu^½ Å in mass-weighted distance, and give 0.83 eV to phonons, so the emission peaks at 1.37 eV. Of that relaxation, 0.21 eV is the correction for the cell's size, mostly for the ions' polarisation beyond it. The motion and its forces are only those within the cell. By the forces that set off that motion, the phonons' mean energy is 82 meV, and so the Huang–Rhys factor is 10. That makes the band 0.61 eV wide at half its height in the cold, and 0.64 eV at 300 K. The two states' parabolas cross 0.56 eV up, which is the classical barrier to capture without light. Any error in HSE06's gap passes into these energies. Stiff modes rule the phonons' mean energy, so the Huang–Rhys factor is a lower bound. This isn't the light of a transition within Cr's own d or f shells, which wasn't calculated. This hybrid's light, as it's calculated here, wasn't checked against measurement.", "Where Cr has a partly filled d or f shell, its levels are less sure, since its starting structures and spins come from semilocal functionals, and a hybrid too can misplace such a shell. No run was made at a negative charge, since the search stops where PBEsol shows no level of the defect's own for more electrons, so such a state isn't ruled out. At a charge of +6 the correction for the cell's size is 0.0 eV. It takes the charge as a point, and hasn't been tested here at so high a charge, so what rests on that state is less sure than usual.", "In such a compound of Ti, HSE06's gap may be too wide as well as too narrow, and the levels' depths err with it."], "on DD-RSH-CAM": ["Our DFT code then relaxed the perfect cell and nine of the defect's structures in DD-RSH-CAM, on the same lattice. The perfect cell's atoms moved by up to 0.02 Å, which gained 0.12 eV, and the defect's structures were given the same moves beforehand. The valence-band top and the gap of 4.12 eV are DD-RSH-CAM's by our DFT code for the crystal's own cell, whose atoms were relaxed likewise, but on a k-mesh and with its symmetry kept. That widened the gap by 0.07 eV. DD-RSH-CAM's share of exact exchange falls from 100% at short range to 14% at long range, which is the inverse of the crystal's electronic permittivity, and is half way between at 0.3 Å. Where a band edge is made of d levels whose shell isn't full, DD-RSH-CAM's gap can be far too wide: by 1 to 3 eV in the monoxides from MnO to NiO (Liu et al., 2020, J. Phys.: Condens. Matter 32, 015502). In our tests it is 0.7 eV too wide in TiO₂, whose shell is empty, and in LiCoO₂, whose cobalt has no moment, it is 6.5 eV where HSE06 gives 4.2.", "At each structure's end our DFT code searched for a lower electronic state, with the net spin free. The atoms were held in that search, so it can miss a state that is lower only once they have moved. For the states that count it found none more than 0.03 eV lower.", "At a charge of +6 the defect was also relaxed from the structure and spin that it has in HSE06, which gave no clearly lower state that it holds tightly.", "With r²SCAN, VASP also relaxed the states that are stable or nearly so in a larger supercell, of 192 atoms whose images lie 13.0 Å apart, and corrected them likewise. That changed their energies by +0.68 eV at +6, +0.42 eV at +5, +0.15 eV at +4, +0.05 eV at +3, +0.03 eV at +2, +0.01 eV at +1 and +0.08 eV at 0. DD-RSH-CAM wasn't run in that cell, and its energies at those charges are given the same changes. A still larger cell might move a level by up to as much again, either way. Any other charge takes the change of the nearest one that was repeated.", "As the Fermi level rises through the gap, the defect's charge goes from +6 to +4, then +3, then 0. (+6/+4) lies 0.35 eV above the valence-band top and 3.77 eV below the conduction-band bottom. It takes more than one electron at once (negative U), and there the charge +5 lies 0.14 eV higher. (+4/+3) lies 1.06 eV above the valence-band top and 3.06 eV below the conduction-band bottom. (+3/0) lies 3.51 eV above the valence-band top and 0.60 eV below the conduction-band bottom. It takes more than one electron at once (negative U), and there the charge +2 lies 0.11 eV higher and +1 lies 0.01 eV higher. No negative state was found to be stable in the gap.", "Counting from the valence-band top, the study from r²SCAN's energies, in HSE06's gap of 3.4 eV, has (+6/+4) at 0.98 eV; (+4/+3) at 1.28 eV; (+3/+2) at 2.82 eV; (+2/+1) not settled; (+1/0) not settled. That puts (+6/+4) 2.40 eV, (+4/+3) 2.10 eV and (+3/+2) 0.56 eV below HSE06's conduction-band bottom. Not all of that study's levels are settled.", "At a charge of +4, with two unpaired electrons and 92% of the atoms' spin on one Cr, it has 6 O at 1.78 to 1.95 Å. At a charge of +3, with three unpaired electrons and 89% of the atoms' spin on one Cr, it has 6 O at 1.86 to 1.99 Å. At a charge of +6, it has 4 O at 1.59 to 1.70 Å, and one Ti atom has moved 1.9 Å away from it. At a charge of 0, with two unpaired electrons and 48% of the atoms' spin on one Cr, it has 6 O at 1.87 to 2.00 Å.", "The defect's own relaxation in DD-RSH-CAM gained 0.48 eV at +6, 0.26 eV at +5, 0.15 eV at +4, 0.17 eV at +3, 0.38 eV at +2, 0.83 eV at +1 and 1.56 eV at 0.", "At a charge of +4 the defect can capture an electron from the conduction-band bottom, which frees 3.06 eV. The atoms then move, by 1.6 amu^½ Å in mass-weighted distance, and give 0.98 eV to phonons, so the emission peaks at 2.08 eV. Of that relaxation, 0.25 eV is the correction for the cell's size, mostly for the ions' polarisation beyond it. The motion and its forces are only those within the cell. By the forces that set off that motion, the phonons' mean energy is 89 meV, and so the Huang–Rhys factor is 11. That makes the band 0.69 eV wide at half its height in the cold, and 0.72 eV at 300 K. The two states' parabolas cross 1.1 eV up, which is the classical barrier to capture without light. Any error in DD-RSH-CAM's gap passes into these energies. Stiff modes rule the phonons' mean energy, so the Huang–Rhys factor is a lower bound. This isn't the light of a transition within Cr's own d or f shells, which wasn't calculated. This hybrid's light, as it's calculated here, wasn't checked against measurement.", "Where Cr has a partly filled d or f shell, its levels are less sure, since its starting structures and spins come from semilocal functionals, and a hybrid too can misplace such a shell. No run was made at a negative charge, since the search stops where PBEsol shows no level of the defect's own for more electrons, so such a state isn't ruled out. At a charge of +6 the correction for the cell's size is 0.1 eV. It takes the charge as a point, and hasn't been tested here at so high a charge, so what rests on that state is less sure than usual."]}, "run_times": ["HSE06 single point, with a search for lower states, in our DFT code, 2 runs (78 to 79 atoms): 280 to 1,181 s each on 8 vCPUs (AMD EPYC, Intel Xeon).", "HSE06 relaxation, with a search for lower states, in our DFT code, 11 runs (78 to 79 atoms): 139 to 10,369 s each on 8 vCPUs (AMD EPYC, Intel Xeon).", "HSE06 band edges of the host in our DFT code (6 atoms): 11 s on 16 vCPUs (AMD EPYC).", "HSE06 relaxation of the host's own cell in our DFT code (6 atoms): 34 s on 8 vCPUs (Intel Xeon).", "HSE06 band edges of the host in our DFT code (6 atoms): 11 s on 8 vCPUs (AMD EPYC).", "DD-RSH-CAM single point, with a search for lower states, in our DFT code, 2 runs (78 to 79 atoms): 417 to 554 s each on 8 vCPUs (AMD EPYC).", "DD-RSH-CAM relaxation, with a search for lower states, in our DFT code, 11 runs (78 to 79 atoms): 310 to 8,333 s each on 8 vCPUs (AMD EPYC, Intel Xeon).", "DD-RSH-CAM band edges of the host in our DFT code (6 atoms): 13 s on 16 vCPUs (AMD EPYC).", "DD-RSH-CAM relaxation of the host's own cell in our DFT code (6 atoms): 21 s on 8 vCPUs (AMD EPYC).", "DD-RSH-CAM band edges of the host in our DFT code (6 atoms): 43 s on 8 vCPUs (Intel Xeon).", "HSE06 single point of a reference in our DFT code (2 atoms): 29 s on 8 vCPUs (AMD EPYC).", "r²SCAN single point, with a search for lower states, in our DFT code, 5 runs (78 to 79 atoms): 48 to 155 s each on 8 vCPUs (AMD EPYC, Intel Xeon).", "r²SCAN single point of a reference in our DFT code (2 atoms): 8 s on 8 vCPUs (AMD EPYC)."]}